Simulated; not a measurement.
{"property": "hyperfine couplings of a paramagnetic defect, as ESR and ENDOR would see them", "host": "β-Si₃N₄", "formula": "Si3N4", "defect": "Sc on a site of Si", "symbol": "Sc_Si", "charge": 0, "spin_S": "1/2", "method": "Every coupling is calculated by DFT, and not measured, in the plane-wave PAW program VASP 6.6.1 (a patched build), with the tensors as in Szász, Hornos, Marsman and Gali (Phys. Rev. B 88, 075202). Each is under its method's name: the screened hybrid HSE06; DD-PBE0, an unscreened hybrid with a share of 1/ε∞ = 0.248 of exact exchange (with ε∞ from r²SCAN in our DFT code); the meta-GGA r²SCAN; or the GGA PBEsol. With less exact exchange a trapped carrier tends to spread further. The cell has 168 sites, on r²SCAN's lattice from our DFT code, with the Γ point alone, a cutoff of 400 eV and the PAW files N, Sc_sv and Si_GW. The starting structure and the spin came from an earlier search over sites, shapes and spins, in r²SCAN and HSE06 in our DFT code. HSE06 relaxed it at that spin, aiming at forces under 0.05 eV/Å. Each method was then made self-consistent at that one structure and spin, from HSE06's orbitals. The contact term includes VASP's perturbative term for the core's polarisation at N and Sc, which VASP finds with a GGA's potential in every method. It leaves out the frozen core's polarisation at Si. The calculation is scalar-relativistic, with no spin–orbit coupling, and so has no g shift and no orbital term. It has no vibrations either. Nuclear spins, moments and abundances are from EasySpin's table, after Stone (IAEA INDC(NDS)-0658 and 0650).", "lab_check": "For nuclei other than transition-metal guests' own, the method passed its check against 73 measured couplings of 45 centres: HSE06's median error in a coupling's size was 7%, with 65 within 30%. DD-PBE0's was 7%, r²SCAN's 10% and PBEsol's 19%. HSE06's median error in 16 measured quadrupole couplings' sizes was 8%, and 58 of 71 centres had the point group of their source's model. Signs weren't checked, and many of the measured values were read from abstracts or from others' tables. Another 8 measured centres have no finished calculation.", "known_error": "In tests in HSE06 on a few centres, the largest coupling of the atom with the most spin changed by up to 7% in a cell twice as large (5 centres, in SiC, AlN, Si₃N₄ and HfO₂), by up to 3% with a higher cutoff and finer grids (9 centres), and by under 1% when relaxed further (10). In the first two of those tests, weaker couplings changed by up to 11% and 6%. All of those were at the Γ point. For five more centres in smaller cells of InGaZnO₄, In₂O₃ and ZnO, three of them at a mean-value point, the higher cutoff and finer grids changed none by over 4%. In narrower gaps the spin reaches further, and the errors are larger: for Se⁺ in Si, in PBEsol, 512 sites on a mesh changed the nearest Si's coupling by about 20%, and a weaker one by over a factor of two. Each PAW file was tested on a few small radicals or free ions, against all-electron X2C in PySCF in the same functional, with the coupling's operator by our own code. Each isotope below has VASP's error in a for the worst test with s-like spin, and for the worst with pure p or d spin, whose a comes from polarisation alone, where there was such a test. Those errors are percentages of the all-electron HSE06 value, and a positive one lies on the side away from zero. With p or d spin, much of r²SCAN's and PBEsol's difference from HSE06 in a is this error in the core's treatment, so b and the atoms' spins compare the functionals more fairly. The field gradients weren't tested in that way. Quadrupole couplings of B, Zn, Ga, Ge and In may be somewhat off. Searching 47 defects again, with three times the random moves, found a state that was over 0.1 eV lower at 5 of their 154 stable charges (3%), all in oxides.", "definitions": "Couplings are for H = S·A·I, with the state's whole spin S, and include the sign of the isotope's magnetic moment. The isotropic part a is the contact term. The axial part b is half of the dipolar principal value of largest size, so an axial tensor has a + 2b along its axis and a − b across it. At g = 2, 28.0 MHz splits a line by 1 mT. Vzz is the electric field gradient's principal value of largest size, and η is |Vxx − Vyy|/|Vzz|. In the methods other than HSE06, b and Vzz are from the principal values whose axes lie nearest to HSE06's. An atom's spin is the net spin, in electrons, of all the space that is nearer to it than to any other atom, so a vacancy's is shared among its neighbours. The parts by angular momentum are those within its PAW sphere, which misses much of a diffuse orbital and can take in some of a neighbour's. Places are in Å from the defect's middle. They and the axes are in the Cartesian frame of the primitive cell below. A small v is a vacancy.", "structure_in_HSE06": {"in_words": "One Sc lies on a 4-fold site of Si, with 4 N at 1.97 to 2.06 Å.", "atoms_as_element_x_y_z_spin": ["Sc 0.00 0.00 0.00 -0.01", "N -0.04 0.98 -1.70 0.00", "N -0.04 0.98 1.70 0.00", "N -1.55 -1.24 0.00 0.00", "N 1.56 -1.35 0.00 0.68"]}, "spin_on_all_atoms_by_element": {"HSE06": {"N": 1.0, "Sc": -0.01, "Si": 0.0}, "DD-PBE0": {"N": 1.0, "Sc": -0.01, "Si": 0.0}, "r²SCAN": {"N": 1.01, "Sc": -0.01, "Si": 0.0}, "PBEsol": {"N": 1.0, "Sc": 0.0, "Si": 0.01}}, "isotopes": {"⁴⁵Sc": {"I": "7/2", "γ/2π_MHz/T": 10.359, "Q_barn": -0.22, "natural_abundance_percent": 100.0, "tests_on_radicals": {"with pure d spin": {"all_electron_a_in_HSE06_MHz": -230, "VASP's_error_percent": {"HSE06": 3, "r²SCAN": -24, "PBEsol": 4}}, "with s-like spin": {"all_electron_a_in_HSE06_MHz": 1569, "VASP's_error_percent": {"HSE06": -4, "r²SCAN": 1, "PBEsol": -4}}, "VASP's_error_in_b_in_HSE06_percent": 13}}, "¹⁴N": {"I": "1", "γ/2π_MHz/T": 3.078, "Q_barn": 0.02044, "natural_abundance_percent": 99.632, "tests_on_radicals": {"with s-like spin": {"all_electron_a_in_HSE06_MHz": 127, "VASP's_error_percent": {"HSE06": 2, "r²SCAN": 13, "PBEsol": 5}}, "with pure p spin": {"all_electron_a_in_HSE06_MHz": 26.2, "VASP's_error_percent": {"HSE06": 6, "r²SCAN": 67, "PBEsol": 22}}, "VASP's_error_in_b_in_HSE06_percent": 3}}, "²⁹Si": {"I": "1/2", "γ/2π_MHz/T": -8.465, "natural_abundance_percent": 4.6832, "tests_on_radicals": {"with s-like spin": {"all_electron_a_in_HSE06_MHz": -416, "VASP's_error_percent": {"HSE06": 1, "r²SCAN": -5, "PBEsol": 2}}, "with pure p spin": {"all_electron_a_in_HSE06_MHz": -145, "VASP's_error_percent": {"HSE06": 3, "r²SCAN": -15, "PBEsol": 8}}, "VASP's_error_in_b_in_HSE06_percent": -1}}}, "about_the_shells": "No symmetry was imposed on the runs. The approximate point group has those of the crystal's operations that keep the nearby atoms within 0.07 Å (0.2 Å in a flexible network, if its bonds match), and the main spins and their couplings within 15%, in HSE06 or on a mesh if one was run. Spins and tensors are averaged over it, since the supercell and its k-point often have less symmetry than the defect. Where they split like nuclei by more than that, the group found is too low. A shell is the nuclei of one element that lie about as far from the defect's middle and whose principal values match within about 5% of the largest, by symmetry or by chance. Its values are their mean, and its place, neighbours and axis are those of one of them. Only the defect's own atoms, those with the most spin and the most strongly coupled are given, and none that lies nearly as close to the defect's image in the next cell. The values are for one frozen structure, whose spin can be gathered on fewer atoms than ESR finds. A real centre that hops or tunnels between like distortions shows their average, and one on another of the host's sites may differ.", "approximate_point_group": "Cs", "shells": [{"nucleus": "⁴⁵Sc", "count": 1, "role": "the defect's own", "place_Å": "0.00 0.00 0.00", "from_the_nearest_atom_with_the_most_spin_Å": 2.06, "neighbours": "4 N at 1.97 to 2.06 Å", "spin_on_each_atom": {"HSE06": -0.006, "DD-PBE0": -0.006, "r²SCAN": -0.008, "PBEsol": -0.004}, "spin_in_its_sphere_in_HSE06": {"s": -0.002, "p": 0.001, "d": -0.009}, "isotropic_a_MHz": {"HSE06": -19.0, "DD-PBE0": -19.0, "r²SCAN": -18.7, "PBEsol": -12.3}, "core's_part_of_a_in_HSE06_MHz": 0.82, "axial_b_MHz": {"HSE06": 2.62, "DD-PBE0": 2.64, "r²SCAN": 2.46, "PBEsol": 1.65}, "principal_values_in_HSE06_MHz": [-22.4, -20.8, -13.7], "axis_of_b_in_HSE06": "0.00 0.00 1.00", "quadrupole_coupling_eQVzz/h_MHz": {"HSE06": 16.1, "DD-PBE0": 16.1, "r²SCAN": 16.2, "PBEsol": 17.2}, "η_in_HSE06": 0.4}, {"nucleus": "¹⁴N", "count": 1, "role": "the one with the most spin in HSE06", "place_Å": "1.56 -1.35 0.00", "neighbours": "2 Si at 1.74 Å and 1 Sc at 2.06 Å", "spin_on_each_atom": {"HSE06": 0.681, "DD-PBE0": 0.685, "r²SCAN": 0.601, "PBEsol": 0.435}, "spin_in_its_sphere_in_HSE06": {"s": 0.017, "p": 0.455}, "isotropic_a_MHz": {"HSE06": 22.1, "DD-PBE0": 21.6, "r²SCAN": 37.5, "PBEsol": 10.6}, "core's_part_of_a_in_HSE06_MHz": -33.1, "axial_b_MHz": {"HSE06": 33.4, "DD-PBE0": 33.6, "r²SCAN": 30.2, "PBEsol": 21.0}, "principal_values_in_HSE06_MHz": [88.9, -11.5, -11.1], "axis_of_b_in_HSE06": "0.00 0.00 1.00", "quadrupole_coupling_eQVzz/h_MHz": {"HSE06": 4.61, "DD-PBE0": 4.64, "r²SCAN": 3.92, "PBEsol": 2.51}, "η_in_HSE06": 0.73}, {"nucleus": "²⁹Si", "count": 1, "place_Å": "3.07 -0.48 0.00", "from_the_nearest_atom_with_the_most_spin_Å": 1.74, "neighbours": "4 N at 1.71 to 1.74 Å", "spin_on_each_atom": {"HSE06": 0.0, "DD-PBE0": 0.0, "r²SCAN": -0.003, "PBEsol": 0.001}, "spin_in_its_sphere_in_HSE06": {"s": -0.003, "p": -0.007, "d": 0.005}, "isotropic_a_MHz": {"HSE06": 25.7, "DD-PBE0": 25.7, "r²SCAN": 23.9, "PBEsol": 16.1}, "axial_b_MHz": {"HSE06": -0.23, "DD-PBE0": -0.23, "r²SCAN": -0.16, "PBEsol": -0.18}, "principal_values_in_HSE06_MHz": [26.0, 25.8, 25.2], "axis_of_b_in_HSE06": "0.99 0.14 0.00"}, {"nucleus": "²⁹Si", "count": 1, "place_Å": "1.19 -3.05 0.00", "from_the_nearest_atom_with_the_most_spin_Å": 1.74, "neighbours": "4 N at 1.71 to 1.74 Å", "spin_on_each_atom": {"HSE06": 0.004, "DD-PBE0": 0.004, "r²SCAN": 0.001, "PBEsol": 0.004}, "spin_in_its_sphere_in_HSE06": {"s": -0.003, "p": -0.006, "d": 0.007}, "isotropic_a_MHz": {"HSE06": 24.2, "DD-PBE0": 24.2, "r²SCAN": 22.6, "PBEsol": 14.6}, "axial_b_MHz": {"HSE06": 0.33, "DD-PBE0": 0.33, "r²SCAN": 0.32, "PBEsol": 0.34}, "principal_values_in_HSE06_MHz": [24.8, 24.0, 23.7], "axis_of_b_in_HSE06": "0.77 -0.63 0.00"}, {"nucleus": "¹⁴N", "count": 2, "place_Å": "1.34 -1.16 -2.82", "from_the_nearest_atom_with_the_most_spin_Å": 2.83, "neighbours": "3 Si at 1.75 to 1.77 Å", "spin_on_each_atom": {"HSE06": 0.106, "DD-PBE0": 0.105, "r²SCAN": 0.112, "PBEsol": 0.097}, "spin_in_its_sphere_in_HSE06": {"s": 0.004, "p": 0.079}, "isotropic_a_MHz": {"HSE06": 7.63, "DD-PBE0": 7.53, "r²SCAN": 9.41, "PBEsol": 4.57}, "core's_part_of_a_in_HSE06_MHz": -5.89, "axial_b_MHz": {"HSE06": 6.03, "DD-PBE0": 5.98, "r²SCAN": 6.24, "PBEsol": 5.02}, "principal_values_in_HSE06_MHz": [19.7, 1.6, 1.59], "axis_of_b_in_HSE06": "-0.01 0.01 1.00", "quadrupole_coupling_eQVzz/h_MHz": {"HSE06": -1.25, "DD-PBE0": -1.26, "r²SCAN": -1.23, "PBEsol": -1.32}, "η_in_HSE06": 0.03}, {"nucleus": "²⁹Si", "count": 4, "place_Å": "2.95 -0.48 -2.90", "from_the_nearest_atom_with_the_most_spin_Å": 3.33, "neighbours": "4 N at 1.73 to 1.75 Å", "spin_on_each_atom": {"HSE06": 0.0, "DD-PBE0": 0.0, "r²SCAN": 0.0, "PBEsol": 0.001}, "spin_in_its_sphere_in_HSE06": {"s": -0.001, "p": -0.001, "d": 0.001}, "isotropic_a_MHz": {"HSE06": 4.75, "DD-PBE0": 4.69, "r²SCAN": 5.4, "PBEsol": 4.22}, "axial_b_MHz": {"HSE06": -0.5, "DD-PBE0": -0.51, "r²SCAN": -0.48, "PBEsol": -0.34}, "principal_values_in_HSE06_MHz": [5.34, 5.15, 3.74], "axis_of_b_in_HSE06": "-0.41 -0.37 0.83"}, {"nucleus": "²⁹Si", "count": 2, "place_Å": "-0.06 -0.09 -2.97", "from_the_nearest_atom_with_the_most_spin_Å": 3.61, "neighbours": "4 N at 1.66 to 1.77 Å", "spin_on_each_atom": {"HSE06": 0.0, "DD-PBE0": 0.0, "r²SCAN": 0.0, "PBEsol": 0.001}, "spin_in_its_sphere_in_HSE06": {"p": -0.001, "d": 0.001}, "isotropic_a_MHz": {"HSE06": 3.92, "DD-PBE0": 3.88, "r²SCAN": 4.53, "PBEsol": 3.48}, "axial_b_MHz": {"HSE06": -0.29, "DD-PBE0": -0.29, "r²SCAN": -0.27, "PBEsol": -0.21}, "principal_values_in_HSE06_MHz": [4.36, 4.07, 3.34], "axis_of_b_in_HSE06": "0.47 -0.15 0.87"}, {"nucleus": "¹⁴N", "count": 2, "place_Å": "3.84 -0.92 1.46", "from_the_nearest_atom_with_the_most_spin_Å": 2.74, "neighbours": "3 Si at 1.71 to 1.74 Å", "spin_on_each_atom": {"HSE06": 0.021, "DD-PBE0": 0.021, "r²SCAN": 0.024, "PBEsol": 0.025}, "spin_in_its_sphere_in_HSE06": {"p": 0.016}, "isotropic_a_MHz": {"HSE06": 0.33, "DD-PBE0": 0.36, "r²SCAN": 0.7, "PBEsol": 0.04}, "core's_part_of_a_in_HSE06_MHz": -1.24, "axial_b_MHz": {"HSE06": 1.43, "DD-PBE0": 1.43, "r²SCAN": 1.56, "PBEsol": 1.5}, "principal_values_in_HSE06_MHz": [3.19, -1.1, -1.09], "axis_of_b_in_HSE06": "0.69 0.45 0.56", "quadrupole_coupling_eQVzz/h_MHz": {"HSE06": -2.27, "DD-PBE0": -2.28, "r²SCAN": -2.17, "PBEsol": -2.06}, "η_in_HSE06": 0.15}], "agreement_between_methods": {"about": "Each is against HSE06. The overlap is 1 − Σ|s − s′|/Σ(|s| + |s′|) over all atoms, and is 1 where their spins are the same. The counts and the mean are over the shells above that have a principal value of 5 MHz or more in HSE06, and the mean is of the changes' sizes, in the principal value whose axis lies nearest to that of HSE06's largest. DD-PBE0 has nearly HSE06's share of exact exchange in this host, so their agreement is little test.", "DD-PBE0": {"overlap_of_the_atoms'_spins": 1.0, "shells_with_the_same_sign_of_a": "6 of 6", "same_strongest_shell": true, "mean_change_in_the_largest_principal_value_percent": 0}, "r²SCAN": {"overlap_of_the_atoms'_spins": 0.91, "shells_with_the_same_sign_of_a": "6 of 6", "same_strongest_shell": true, "mean_change_in_the_largest_principal_value_percent": 8}, "PBEsol": {"overlap_of_the_atoms'_spins": 0.73, "shells_with_the_same_sign_of_a": "6 of 6", "same_strongest_shell": true, "mean_change_in_the_largest_principal_value_percent": 31}}, "host_crystal": {"space_group": "P6_3/m", "primitive_cell_Å": ["0.0000 0.0000 -2.9061", "3.8027 -6.5865 0.0000", "-7.6055 0.0000 0.0000"], "supercell_matrix": [[0, 2, 1], [0, 1, -1], [-4, -1, 0]], "nearest_image_Å": 13.2}, "run_times": ["a rough start in PBEsol or PBEsol+U, an HSE06 relaxation, and the couplings in HSE06 and then in the three other methods, in VASP (168 atoms): 3,737 s on 16 vCPUs (AMD EPYC)."]}